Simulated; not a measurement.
{"formula": "SrAu2Ga2", "space_group": "I4/mmm", "property": "electric field gradients and quadrupole couplings", "method": {"name": "r²SCAN", "program": "dft", "known_error": "These runs use's own PAW data, which differ from the ground state's."}, "notes": ["The gradients are for atoms at rest. Vzz is the tensor's principal value of largest size. A coupling is the size of eQVzz/h, for the isotope's tabulated quadrupole moment Q (Stone, IAEA, INDC(NDS)-0833, 2021).", "Spin–orbit coupling is left out, which can move the gradients at and beside Au. In our tests it moved some heavy elements' by next to nothing, and Bi's in Bi₂Se₃ by over half."], "caution": "Some of these results are doubtful; see the notes after them.", "structure": {"cell": {"a": 4.584, "c": 10.256}, "sites": [["Sr", "2a", 0, 0, 0], ["Au", "4d", 0, 0.5, 0.25], ["Ga", "4e", 0, 0, 0.374]], "relaxed_in": "r²SCAN", "starting_structure": "a calculated one from the Open Quantum Materials Database"}, "values": {"sites": {"Sr": {"Vzz_1e21_V_per_m2": -1.74, "asymmetry": 0.0, "isotope": "87Sr", "quadrupole_coupling_size_MHz": 12.8, "highest_NQR_line_MHz": 2.14}, "Au": {"Vzz_1e21_V_per_m2": 3.42, "asymmetry": 0.0, "Vzz_axis": "along c", "isotope": "197Au", "quadrupole_coupling_size_MHz": 45.2, "highest_NQR_line_MHz": 22.6}, "Ga": {"Vzz_1e21_V_per_m2": 0.88, "asymmetry": 0.0, "isotope": "69Ga", "quadrupole_coupling_size_MHz": 3.64, "highest_NQR_line_MHz": 1.82}}}, "ground_state": {"method": "r²SCAN", "program": "dft", "energy_above_hull_meV_per_atom": 31, "magnetic_order": "none"}, "notes_on_the_results": {"notes": ["At Au, a coarser mesh of k-points changes the gradient by 7%.", "By Löwdin's projections in the DFT code, Au's d orbitals hold 9.61 electrons, and dxy + dx²−y² − (dxz + dyz)/2 − dz² is 0.00, with z along the axis of Vzz. These counts move charge from anions to cations, so they compare only between sites with like neighbours, and to about 0.03 electron. A positive imbalance makes Vzz more positive, but uneven p orbitals, which aren't counted, often outweigh it.", "The gradient at Au is less sure than the known error says. Those of linear gold(I) were 11 to 38% too small, and those of square-planar gold(III) up to 1.9 mm/s off, most of all where the measured one is near zero.", "At Sr and Ga, a coarser mesh of k-points may change the gradient by up to a quarter, or by 0.04 × 10²¹ V/m² where it is small.", "The remaining notes are on the crystal's structure and ground state.", "The crystal lies 31 meV per atom above another structure of this formula, one from the Materials Project in space group P4/nmm."]}, "run_times": {"this_property": ["r²SCAN single point with electric field gradients (5 atoms, 3,888 k-points): 77 s on 4 vCPUs (Intel Xeon).", "r²SCAN single point with electric field gradients on a coarser k-mesh as a check (5 atoms, 2,025 k-points): 28 s on 4 vCPUs (Intel Xeon).", "r²SCAN single point (5 atoms, 864 k-points): 10 s on 4 vCPUs (AMD EPYC).", "Together these used 7.7 vCPU-minutes."]}}